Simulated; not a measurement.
{"formula": "CaCo2Ga9", "space_group": "P6/mmm", "property": "plasma frequency and Fermi velocity", "method": {"name": "r²SCAN", "program": "The DFT code and BoltzTraP2 26.3.1", "known_error": "In our tests on 28 metals, its plasma frequencies missed the measured ones by 13% in the median and were mostly too high, most of all in the magnets Fe and FeSn, at 1.7 and 2.6 times the measured."}, "notes": ["BoltzTraP2 interpolated the bands from 108 irreducible k-points. The sums over the Fermi surface are at 300 K, without spin–orbit coupling. The plasma frequency is Drude's, unscreened. All electrons are taken to have one mean free path λ, which isn't calculated. Correlations that make electrons heavier are left out.", "The remaining notes are on the crystal's structure and ground state.", "r²SCAN puts the magnetic metals Cr, Fe and Co too low in energy beside many of their compounds, so one that has been made can seem unstable, most of all where that element is among its competing phases."], "values": {"plasma_frequency_eV": 3.48, "rms_fermi_velocity_1e5_m_per_s": 7.26, "resistivity_times_mean_free_path_1e-16_ohm_m2": 30.7, "lowest_plasma_frequency_eV": 3.27, "highest_plasma_frequency_eV": 3.86, "resistivity_times_mean_free_path_along_best_axis_1e-16_ohm_m2": 25.3, "resistivity_times_mean_free_path_along_worst_axis_1e-16_ohm_m2": 34.3}, "structure": {"cell": {"a": 7.806, "c": 3.8}, "sites": [["Ca", "1a", 0, 0, 0], ["Co", "2c", "1/3", "2/3", 0], ["Ga", "3f", 0.5, 0, 0], ["Ga", "6m", 0.2071, 0.4142, 0.5]], "relaxed_in": "r²SCAN", "starting_structure": "a calculated one from the Alexandria database"}, "ground_state": {"method": "r²SCAN", "program": "dft", "energy_above_hull_meV_per_atom": 14, "magnetic_order": "none"}, "notes_on_the_results": {"notes": ["The plasma frequency is 3.27 eV in the ab plane and 3.86 along c, with a root mean square of 3.48. On their own k-mesh, these sums have 0.15 states per eV and atom at the Fermi level.", "The resistivity times λ is 34.3 × 10⁻¹⁶ Ω m² in the ab plane and 25.3 along c, with a harmonic mean of 30.7."]}, "run_times": {"this_property": ["r²SCAN single point with band energies (12 atoms, 275 k-points, bands at 49 k-points): 21 s on 4 vCPUs (AMD EPYC).", "r²SCAN single point with band energies, 2 runs (12 atoms, 275 k-points): 12 s (bands at 108 k-points) and 21 s (bands at 320 k-points) on 16 vCPUs (AMD EPYC).", "BoltzTraP2, band interpolation and Boltzmann transport, 2 runs (12 atoms): 7 s (4 bands, 108 irreducible k-points) and 9 s (5 bands, 49 irreducible k-points) on 4 vCPUs (AMD EPYC).", "Together these used 11 vCPU-minutes."]}}